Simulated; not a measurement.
{"formula": "YPdGe2", "space_group": "Cmcm", "property": "optical response and colour of a metal", "method": {"name": "r²SCAN", "program": "dft", "known_error": "In our tests on 21 metals, its reflectance near 633 nm missed the measured one by 4 percentage points in the median, but by 19 to 28 in copper, TiN and AuAl₂, and in an earlier test by 38 in VN."}, "notes": ["The spectrum is that of independent particles, without local fields or spin–orbit coupling. The free electrons' damping isn't calculated, but taken as 0.1 eV. The transitions between bands are smeared by 0.1 eV, and their lifetimes, which would smooth peaks and dips, are left out.", "A reflectance is a flat surface's at normal incidence, and the colour is that of its mirror reflection in daylight. They and ε are means over polarisations. The film is free-standing and has that mean ε, and the sunlight is AM1.5G. The sphere is far smaller than the wavelength, and a value for a range is a mean over photon energy.", "The lowest plasmon is taken as the first energy at which ε₁ rises through zero with an ε₂ under 2, or under 5 if that zero is sharp. The strongest peak of energy loss can lie far higher. Over 8 eV ε₁ often grazes zero, so the plasmon can be many eV wide, and another zero could have counted. Its energy hasn't been tested against measurement."], "caution": "The crystal's structure or ground state is in some doubt; see the notes after the results.", "values": {"unscreened_plasma_energy_of_free_electrons_eV": 4.71, "least_unscreened_plasma_energy_over_polarisations_eV": 2.91, "polarisation_of_plasmon_and_onset": "along c", "lowest_plasmon_eV": 15.04, "interband_onset_eV": null, "reflectance_percent": {"450 nm": 48, "550 nm": 55, "633 nm": 51, "650 nm": 52}, "permittivity_at_633_nm": {"ε1": 1.9, "ε2": 15}, "interband_ε2": {"0.5 eV": 38, "0.75 eV": 41, "1 eV": 40, "1.25 eV": 23, "1.5 eV": 17, "2 eV": 15, "3 eV": 12, "5 eV": 8.7}, "colour_CIELAB": {"L*": 78, "a*": -4, "b*": 5, "C*": 6}, "sunlight_absorbed_by_an_opaque_piece_percent": 42, "daylight_through_a_10_nm_film_percent": 26, "width_of_hyperbolic_range_eV": 0.0, "absorption_of_a_small_sphere_in_water_um2_per_um3": {"400 to 700 nm": 17, "700 to 1350 nm": 6.2}, "mean_interband_ε2_from_800_to_2500_nm": 32}, "structure": {"cell": {"a": 4.037, "b": 18.209, "c": 4.217}, "sites": [["Y", "4c", 0, 0.1008, 0.25], ["Pd", "4c", 0, 0.3322, 0.25], ["Ge", "4c", 0, 0.4647, 0.25], ["Ge", "4c", 0, 0.7473, 0.25]], "relaxed_in": "r²SCAN", "starting_structure": "a calculated one from the Open Quantum Materials Database"}, "ground_state": {"method": "r²SCAN", "program": "dft", "energy_above_hull_meV_per_atom": 45, "magnetic_order": "none"}, "notes_on_the_results": {"notes": ["The free electrons' plasma energy is 4.71 eV (5.3 along a, 2.9 along b and 5.4 along c). The plasmon is given for light polarised along c, where the crystal conducts best. With the transitions between bands, the lowest plasmon lies at 15.04 eV, where that polarisation's ε₁ rises through zero and ε₂, with the free electrons' part, is 0.66.", "For light polarised along c, the ε₂ of the transitions between bands is already over 1 at 0.3 eV, the lowest energy that is looked at, so no onset is given. A clear window, in which it stays under 1 just above the plasmon, is looked for only where the plasmon lies under 5 eV.", "At 633 nm, by axis, ε is 3.5 + 12i along a, 13 + 17i along b and −11 + 15i along c. Depending on the polarisation, it reflects 42% along a, 46% along b and 67% along c, a contrast of 25 points.", "The absorption of a small sphere of it in water has no strong, clear peak between 0.5 and 5 eV, but rises to 54 μm² per μm³ by 5 eV. The sphere's plasmon needs ε₁ near −3.5 and a small ε₂.", "From 1.30 eV to 6.10 eV, ε₁ is negative for one polarisation and positive for another. But to count as hyperbolic it has to be larger in size than ε₂ in both, and no such range is 0.05 eV wide. Within that stretch it comes nearest at 1.84 eV, where ε is 0.79 + 12i along a, 12 + 14i along b and −14 + 17i along c.", "The remaining notes are on the crystal's structure and ground state.", "Another structure of this formula, one from the Materials Project in space group Immm, lies 38 meV per atom below the crystal."]}, "run_times": {"this_property": ["r²SCAN single point with independent-particle optics (8 atoms, 432 k-points, 124 bands, k·p interpolation between the k-points): 3.5 min on 4 vCPUs (Intel Xeon)."]}}